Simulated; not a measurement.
{"series": "Competing phases: rutile TiO₂ with 1 Zn for Ti and 2 M for Ti in 8 formula units, in the lowest arrangement found, stress-free", "what_changes": "M", "about": "These values are gathered from the members' own records, and the series may have further members that aren't given here. A pair of members is compared in the methods that have both. The methods disagree on it if two put it in opposite orders, each by more than any stated margin, and it's otherwise too close to tell if one is within that margin. Signs are counted likewise. A percentage is null where the mean size is within the margin. Agreement between methods doesn't show that they're right.", "quantities": [{"quantity": "the anatase phase's energy over the rutile one's, in meV per formula unit", "methods_and_checks": ["DFT in VASP at 0 K, in small ordered cells, from structures that the learned potential PET-MAD proposed. Each functional has its own relaxations, but for HSE06, which is on the r²SCAN+rVV10 structures. Of the checks against measurements that bear on such cells, r²SCAN+rVV10 passed none and missed 1, as the members' records say. A doped cell is one arrangement in one shape of cell, either of which can decide the sign of a change. Every method here puts undoped anatase, brookite and α-PbO₂-type TiO₂ below rutile, though all three are measured to lie above it."], "members": [{"member": "Sb", "note": "As the cell repeats, its added Sb and Zn atoms form an endless network of sites under 4.7 Å apart.", "r²SCAN+rVV10": 109.7, "PBEsol": 42.3, "LDA": 79.0, "HSE06": 20.2}, {"member": "Ta", "note": "As the cell repeats, its added Ta and Zn atoms form an endless network of sites under 4.7 Å apart.", "r²SCAN+rVV10": 31.0, "PBEsol": -30.8, "LDA": -0.1, "HSE06": -63.8}], "agreement": {"margin": 1.5, "all methods": {"on_each_member's_sign": {"agree": 1, "disagree": 1}, "on_each_pair's_order": {"agree": 1, "disagree": 0}}, "PBEsol against r²SCAN+rVV10": {"on_each_member's_sign": {"agree": 1, "disagree": 1}, "on_each_pair's_order": {"agree": 1, "disagree": 0}, "mean_difference": -64.6, "mean_absolute_difference_as_percent_of_the_mean_size": 91.8, "mean_absolute_difference_in_changes_between_members_as_percent_of_their_mean_size": 7.1}, "LDA against r²SCAN+rVV10": {"on_each_member's_sign": {"agree": 1, "disagree": 0, "too_close_to_tell": 1}, "on_each_pair's_order": {"agree": 1, "disagree": 0}, "mean_difference": -30.9, "mean_absolute_difference_as_percent_of_the_mean_size": 43.9, "mean_absolute_difference_in_changes_between_members_as_percent_of_their_mean_size": 0.5}, "HSE06 against r²SCAN+rVV10": {"on_each_member's_sign": {"agree": 1, "disagree": 1}, "on_each_pair's_order": {"agree": 1, "disagree": 0}, "mean_difference": -92.2, "mean_absolute_difference_as_percent_of_the_mean_size": 131.0, "mean_absolute_difference_in_changes_between_members_as_percent_of_their_mean_size": 6.7}}}, {"quantity": "the α-PbO₂-type phase's energy over the rutile one's, in meV per formula unit", "methods_and_checks": ["DFT in VASP at 0 K, in small ordered cells, from structures that the learned potential PET-MAD proposed. Each functional has its own relaxations, but for HSE06, which is on the r²SCAN+rVV10 structures. Of the checks against measurements that bear on such cells, r²SCAN+rVV10 passed none and missed 1, as the members' records say. A doped cell is one arrangement in one shape of cell, either of which can decide the sign of a change. Every method here puts undoped anatase, brookite and α-PbO₂-type TiO₂ below rutile, though all three are measured to lie above it."], "members": [{"member": "Sb", "note": "As the cell repeats, its added Sb and Zn atoms form an endless network of sites under 4.7 Å apart.", "r²SCAN+rVV10": -21.6, "PBEsol": -20.3, "LDA": -28.9, "HSE06": -1.0}, {"member": "Ta", "note": "As the cell repeats, its added Ta and Zn atoms form an endless network of sites under 4.7 Å apart.", "r²SCAN+rVV10": -28.7, "PBEsol": -23.4, "LDA": -30.0, "HSE06": -11.4}], "agreement": {"margin": 1.5, "all methods": {"on_each_member's_sign": {"agree": 1, "disagree": 0, "too_close_to_tell": 1}, "on_each_pair's_order": {"agree": 0, "disagree": 0, "too_close_to_tell": 1}}, "PBEsol against r²SCAN+rVV10": {"on_each_member's_sign": {"agree": 2, "disagree": 0}, "on_each_pair's_order": {"agree": 1, "disagree": 0}, "mean_difference": 3.3, "mean_absolute_difference_as_percent_of_the_mean_size": 13.1, "mean_absolute_difference_in_changes_between_members_as_percent_of_their_mean_size": 56.3}, "LDA against r²SCAN+rVV10": {"on_each_member's_sign": {"agree": 2, "disagree": 0}, "on_each_pair's_order": {"agree": 0, "disagree": 0, "too_close_to_tell": 1}, "mean_difference": -4.3, "mean_absolute_difference_as_percent_of_the_mean_size": 17.1, "mean_absolute_difference_in_changes_between_members_as_percent_of_their_mean_size": 84.5}, "HSE06 against r²SCAN+rVV10": {"on_each_member's_sign": {"agree": 1, "disagree": 0, "too_close_to_tell": 1}, "on_each_pair's_order": {"agree": 1, "disagree": 0}, "mean_difference": 18.9, "mean_absolute_difference_as_percent_of_the_mean_size": 75.3, "mean_absolute_difference_in_changes_between_members_as_percent_of_their_mean_size": 46.5}}}]}